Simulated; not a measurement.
{"formula": "Rh5Ga2As", "space_group": "Pbam", "property": "surface energy and work function", "of": {"face": "(0 1 0)", "terminations": ["Rh, with Ga at 0.47 Å beneath it as cut", "RhAs, with Rh at 1.05 Å beneath it as cut"]}, "method": {"name": "r²SCAN on a slab", "program": "dft", "known_error": "In our r²SCAN tests, work functions were 0.2 eV too low on average and up to 0.7 (37 faces of 16 crystals), and five elements' mean surface energies within 21% of measurement; compounds' are untested."}, "notes": ["The surface stress is rough: in our test on one face of a metal, it went from 0.8 to 1.9 N/m with the mesh and the thickness.", "The slab's two sides differ, so its energy and stress are their means, and any pair of numbers is in the order of the terminations.", "The slab is bare and stoichiometric. A learned potential (PET-OMat) chose its cut and starting positions, from which r²SCAN relaxed it, with its middle held. A reconstruction may have been missed, and no other thickness was tried."], "values": {"mean_surface_energy_J_per_m2": 1.9, "work_function_eV": [4.74, 4.59], "mean_tensile_surface_stress_averaged_over_directions_N_per_m": 3.1, "outer_atoms_move_out_from_slab_middle_A": [{"Rh": -0.24}, {"Rh": -0.21, "As": 0.0}]}, "structure": {"cell": {"a": 5.455, "b": 10.184, "c": 4.015}, "sites": [["Rh", "2a", 0, 0, 0], ["Rh", "4g", 0.1374, 0.2761, 0], ["Rh", "4h", 0.1673, 0.6033, 0.5], ["Ga", "4h", 0.1122, 0.8501, 0.5], ["As", "2c", 0, 0.5, 0]], "relaxed_in": "r²SCAN", "starting_structure": "a calculated one from the Materials Project", "slab": {"atoms": 32, "thickness_A": 20.4, "surface_cell": {"a": 4.02, "b": 5.46, "gamma": 90.0}}}, "ground_state": {"method": "r²SCAN", "program": "dft", "energy_above_hull_meV_per_atom": 12, "magnetic_order": "none"}, "notes_on_the_results": {"notes": ["The cut breaks 22.8 Rh–Rh (2.79 to 3.02 Å), 18.3 Rh–Ga (2.60 to 2.85 Å) and 13.7 Rh–As (2.40 to 2.44 Å) bonds per nm², for the two new faces together.", "Another cut of this face gives 1.86 J/m²."]}, "run_times": {"this_property": ["The learned potential PET-OMat, first guess at the structure, which DFT may not use (16 atoms): 9 s on 4 vCPUs (AMD EPYC).", "The learned potential PET-OMat, screening and relaxations of candidate slabs, 3 runs (at most 112 atoms): from 45 s (1 face) to 3.1 min (14 faces) on 16 vCPUs (AMD EPYC), summing to 4.6 min.", "r²SCAN relaxation in a fixed cell, 4 runs (cell with vacuum): from 58 s (32 atoms, 63 k-points, 5 steps) to 3.7 min (80 atoms, 16 k-points, 6 steps) on 16 vCPUs (Intel Xeon), summing to 8.7 min.", "r²SCAN single point, 8 runs: from 35 s (16 atoms, 1,008 k-points) to 4.6 min (80 atoms, 36 k-points, cell with vacuum) on 16 vCPUs, summing to 14 min.", "Together these used 7.3 vCPU-hours.", "These runs were for 4 cuts of its faces together."]}}